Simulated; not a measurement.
{"formula": "Pu2O2(CN2)", "space_group": "P-3m1", "property": "relaxed structure and formation energy", "method": {"name": "r²SCAN", "program": "dft", "known_error": "On compounds of Pa to Cm in our tests, with or without rVV10, it missed over 50 measured formation enthalpies by 0.07 to 0.08 eV per atom and 147 volumes by 2.2% on average."}, "notes": ["A learned potential took the relaxation's first steps, and DFT finished it. No distortion of lower symmetry was looked for, except any that an order of spins or orbitals brings, so the crystal may be unstable against one.", "The values with spin–orbit coupling rest on a further run, with no atom moved and the spins started along c. All the others leave it out. With Pa to Cm we haven't tested the coupling's effect on the formation energy against measurement, and it can differ much between functionals and between programs.", "The hull is built from a list of measured and predicted phases of these elements, in the same method. Most of those were relaxed by a learned potential and then loosely by DFT, which in a few left the potential's cell as it was.", "In our tests the cohesive energies of Th to Cm missed by up to 1 eV per atom.", "The density takes Pu's mass number as 244.", "Our list of phases has no other structure of this formula, so none was compared.", "A partly filled 5f shell has several states in r²SCAN, and a calculation can end in one that is up to 0.1 eV per atom above the lowest, with another gap and another ranking of the magnetic orders.", "The moments on plutonium are the spins alone, without the orbital moment, which opposes the spin and is usually as large or larger. The real moments on plutonium, and their order, may be quite different, or they may vanish. With five 5f electrons plutonium's real moment is about 1 μB at most, and with six it is zero, so a larger spin here doesn't mean a larger real moment.", "Plutonium has no stable isotope, so this crystal is radioactive.", "With spin–orbit coupling a gap in r²SCAN is usually too narrow, so it needn't be nearer the real one than the gap without.", "r²SCAN can choose the wrong magnetic order, or give one to a crystal that really has none."], "structure": {"cell": {"a": 3.874, "c": 8.257}, "sites": [["Pu", "2d", "1/3", "2/3", 0.3173], ["C", "1a", 0, 0, 0], ["O", "2d", "1/3", "2/3", 0.602], ["N", "2c", 0, 0, 0.1486]], "relaxed_in": "r²SCAN", "before_relaxation": {"source": "a calculated one, made by putting other elements into a structure from the Materials Project or the Crystallography Open Database and relaxing it with the learned potential PET-OMat", "space_group": "P-3m1", "cell": {"a": 3.842, "c": 8.219}, "sites": [["Pu", "2d", "1/3", "2/3", 0.3196], ["C", "1a", 0, 0, 0], ["O", "2d", "1/3", "2/3", 0.6026], ["N", "2c", 0, 0, 0.1509]]}}, "values": {"formation_energy_eV_per_atom": -2.082, "energy_above_hull_meV_per_atom": 0, "cohesive_energy_eV_per_atom": 6.28, "band_gap_eV": 0.67, "gap_is_direct": false, "least_direct_gap_eV": 0.69, "density_g_per_cm3": 8.67, "volume_Å3_per_atom": 15.33, "magnetic_order": "antiferromagnetic", "kind_of_order_is_decided_in_this_method": true, "net_moment_μB_per_formula_unit": 0.0, "formation_energy_with_spin_orbit_eV_per_atom": -2.058, "band_gap_with_spin_orbit_eV": 0.49, "dimensions_of_bonding": 3, "is_polar": false, "nearest_neighbours_Å": {"C–N": 1.23, "Pu–O": 2.33}, "neighbours": {"Pu": "4 O (3 at 2.33 and 1 at 2.35 Å) and 3 N at 2.63 Å", "C": "2 N at 1.23 Å (180° apart)", "O": "4 Pu (3 at 2.33 and 1 at 2.35 Å)", "N": "1 C at 1.23 Å and 3 Pu at 2.63 Å"}, "shortest_distances_of_other_pairs_Å": {"Pu–Pu": 3.76}, "lowest_mixture_of_other_formulas": null, "energy_above_that_mixture_meV_per_atom": null}, "notes_on_the_results": {"notes": ["Through its 4 O and 3 N, Pu shares edges with 9 Pu. That count leaves out C.", "The formation energy is relative to distorted δ-Pu (not its usual form, antiferromagnetic in r²SCAN, unlike the real metal), graphite, O₂ molecules and N₂ molecules.", "The relaxed crystal is itself among the listed phases, one built by analogy with a form of Ce₂CO₂N₂.", "A distortion to a lower symmetry strains the crystal by up to 1.1% and shifts atoms by up to 0.06 Å, which is averaged out in the structure that is given. Before that averaging, Pu has 4 O (1 at 2.31, 1 at 2.34 and 2 at 2.35 Å).", "The band gap is indirect, from a point near k = (0.22, 0.22, 0) to a point near k = (0.31, 0.31, 0.5). The least direct gap lies at a point near k = (0.25, 0.25, 0). r²SCAN puts the filled 5f levels of plutonium too high and the empty ones too low, so the real gap may be much wider than r²SCAN's. Here k is in the reciprocal axes of the conventional cell.", "Spin–orbit coupling changes the gap by at most a third, and on average narrows the direct gaps by under a third of the least one, so the bands are taken not to be inverted by it."]}, "run_times": {"relaxation_and_ground_state": ["r²SCAN single point, 7 runs (spin-polarised): from 21 s (7 atoms, 108 k-points) to 26 min (28 atoms, 144 k-points) on 4 vCPUs, summing to 33 min.", "r²SCAN single point, 17 runs (spin-polarised): from 12 s (14 atoms, 288 k-points, light settings) to 30 min (28 atoms, 144 k-points) on 16 vCPUs, summing to 55 min.", "r²SCAN relaxation, 9 runs (spin-polarised): from 37 s (7 atoms, 450 k-points, 8 steps) to 50 min (28 atoms, 48 k-points, 13 steps) on 16 vCPUs, summing to 1.9 h.", "r²SCAN relaxation (28 atoms, 144 k-points, spin-polarised, 8 steps): 47 min on 32 vCPUs (Intel Xeon).", "r²SCAN relaxation, with its SCF unconverged, 3 runs (28 atoms, spin-polarised): from 56 s (48 k-points) to 6.7 min (144 k-points) on 16 vCPUs, summing to 11 min.", "r²SCAN relaxation, with its SCF unconverged (28 atoms, 48 k-points, spin-polarised): 9.4 min on 4 vCPUs (Intel Xeon).", "r²SCAN single point, with its SCF unconverged (28 atoms, 144 k-points, spin-polarised): 46 min on 4 vCPUs (Intel Xeon).", "r²SCAN single point with band energies (7 atoms, 360 k-points, bands at 284 k-points, spin-polarised): 43 s on 16 vCPUs (AMD EPYC).", "r²SCAN single point with band energies, 2 runs (7 atoms, spin-polarised): 83 s (120 k-points, bands at 16 k-points) and 3.4 min (360 k-points, bands at 17 k-points) on 4 vCPUs (Intel Xeon).", "r²SCAN+SOC single point with band energies, 2 runs (7 atoms, 120 k-points): 58 s (bands at 16 k-points) and 93 s (with a search for the band edges over many further k-points) on 16 vCPUs (AMD EPYC).", "Together these used 81 vCPU-hours."]}}